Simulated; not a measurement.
{"material": "amorphous Al₆₈Mg₂₃Si₉ oxide", "nominal_atomic_percent": {"Al": 27.98, "Mg": 9.47, "O": 58.85, "Si": 3.7}, "how_its_cells_were_made": "The learned potential PET-MAD-S 1.6 cooled 6 melts of about 100 atoms (starting temperature 3100 to 3400 K) at 68 to 76 K/ps, with its pressure corrected to DFT's, to 45% of their starting temperature, and then to 300 K in a few ps. VASP, in r²SCAN+rVV10 without spin, then relaxed each glass's atoms and volume at 0 K. Springs kept the hot anions from pairing. So fast a quench leaves more disorder than a real glass has, and the composition may really crystallise or unmix.", "cell": "Number 3 of 6. One cell's values scatter about the glass's.", "atoms_in_the_cell": {"Al": 28, "Mg": 9, "O": 59, "Si": 4}, "structure": {"method": "A learned potential's quench, last relaxed in r²SCAN+rVV10 by our DFT code.", "cubic_cell_side_angstrom": 10.338, "positions_angstrom": {"Al": [[3.91, 6.21, 1.54], [2.84, 9.5, 4.59], [1.51, 1.83, 3.89], [8.18, 7.36, 5.19], [1.15, 6.4, 0.36], [3.66, 8.0, 6.98], [1.65, 1.93, 7.94], [1.54, 1.46, 0.7], [3.49, 3.32, 2.71], [4.72, 5.66, 4.41], [1.84, 8.02, 2.76], [4.22, 5.37, 7.1], [4.53, 0.62, 8.0], [9.35, 0.32, 7.77], [7.14, 4.79, 6.64], [5.21, 7.06, 9.71], [5.6, 1.26, 0.63], [5.84, 9.9, 5.49], [3.75, 9.62, 10.28], [8.14, 2.1, 10.18], [6.63, 6.33, 2.35], [4.98, 8.78, 2.53], [5.22, 1.4, 3.74], [2.01, 4.62, 5.26], [2.85, 4.04, 9.93], [7.26, 1.73, 6.8], [7.0, 9.15, 0.45], [9.27, 7.77, 9.36]], "Mg": [[7.1, 8.53, 7.55], [0.01, 4.45, 8.53], [0.22, 9.42, 0.75], [9.79, 10.13, 4.61], [9.77, 2.74, 5.7], [6.63, 3.7, 1.89], [8.7, 8.26, 2.46], [4.27, 2.76, 6.1], [1.63, 9.14, 8.58]], "O": [[1.68, 5.25, 9.48], [3.24, 4.72, 3.9], [9.09, 6.02, 9.31], [3.43, 4.37, 1.24], [4.28, 4.19, 8.9], [7.95, 6.83, 3.57], [0.7, 0.43, 8.21], [1.12, 3.25, 4.78], [4.47, 6.8, 8.13], [1.96, 2.52, 9.69], [8.5, 10.19, 2.94], [7.69, 5.25, 1.31], [10.03, 1.68, 3.62], [4.4, 1.01, 9.71], [9.83, 8.16, 5.38], [3.64, 9.32, 8.42], [5.1, 9.91, 1.12], [3.19, 9.19, 2.87], [8.74, 8.61, 0.47], [8.26, 1.52, 8.47], [5.47, 4.68, 5.95], [0.82, 5.84, 5.71], [5.7, 2.39, 7.7], [2.06, 10.15, 0.29], [0.29, 8.64, 2.48], [0.44, 3.02, 7.37], [5.46, 10.01, 3.72], [1.79, 8.0, 7.0], [6.49, 8.19, 9.38], [7.04, 8.65, 5.57], [10.21, 5.64, 1.23], [6.72, 4.73, 8.37], [2.2, 6.67, 1.75], [8.87, 0.79, 6.13], [7.97, 3.31, 6.24], [7.88, 6.33, 6.53], [8.11, 2.37, 1.8], [1.93, 7.91, 4.52], [5.44, 5.92, 0.69], [8.96, 8.94, 8.1], [1.52, 0.27, 4.72], [3.2, 1.48, 7.21], [3.67, 2.14, 4.2], [6.62, 8.13, 1.87], [6.35, 2.89, 10.25], [4.69, 7.0, 3.03], [5.19, 2.23, 2.16], [10.12, 1.04, 1.0], [5.91, 4.89, 3.25], [6.06, 1.47, 5.3], [3.95, 6.63, 5.77], [0.68, 7.89, 9.81], [7.21, 0.56, 0.29], [2.99, 4.23, 6.65], [6.07, 10.29, 7.29], [3.9, 7.84, 0.33], [9.15, 3.62, 10.03], [4.1, 9.32, 5.8], [2.12, 2.17, 2.21]], "Si": [[5.78, 3.56, 8.86], [0.92, 7.43, 5.71], [8.96, 5.11, 0.38], [9.11, 1.24, 2.37]]}}, "density": {"method": "The volume that VASP's r²SCAN+rVV10 gave after the learned potential's quench.", "known_error": "It was 4% from the measured density (root mean square) in 45 oxide glasses and dense films.", "g_per_cm3": 3.05}, "thermal_conductivity": {"method": "Calculated by the harmonic theory of Allen and Feldman, in r²SCAN+rVV10 without spin, by our plane-wave PAW DFT code. That relaxed the cell's atoms again at its volume, to 0.003 eV/Å, and found its force constants by perturbation theory, at 500 eV and Γ. They were interpolated to 4×4×4 wavevectors, with the long-ranged forces of the Born charges. A mode's diffusivity sums its couplings to the others by the heat flux, and we gave that sum's delta function a Gaussian's standard deviation of 1.5 meV, which is four spacings of the lower half of the modes. The modes have Bose–Einstein statistics, and the structure is frozen at every temperature. Anharmonicity, the long free paths of sound waves, any electrons' heat and a film's interfaces are left out.", "known_error": "It usually reads low, and it failed its check on films. For about 55 bulk oxide glasses at room temperature, it gave a median 0.8 of the measured value, and 0.65 to 1.1 for eight in ten. About a quarter of those were measured as diffusivities, which we multiplied by our own heat capacities. For 19 oxide and nitride films the median was 0.8 too, but that range was 0.5 to 1.6, and it predicted the changes between one laboratory's films no better than assuming none. In–Zn and In–Ga–Zn oxides read 0.45 to 0.75, and no oxide of Hf or Zr could be checked. Other temperatures are nearly unchecked, and the cold values can be much lower still, as Si₃N₄'s was at 100 K.", "at_300_k_w_per_m_k": 1.38, "along_x_y_and_z_at_300_k_w_per_m_k": [1.34, 1.46, 1.35], "by_temperature_w_per_m_k": {"100 K": 0.537, "150 K": 0.849, "200 K": 1.09, "250 K": 1.26, "300 K": 1.38, "400 K": 1.54, "500 K": 1.63, "600 K": 1.69}}, "dielectric_response": {"method": "Perturbation theory in r²SCAN+rVV10 by our DFT code, on a shifted 2×2×2 mesh, with the ions' part from the harmonic modes at Γ. One soft mode can dominate that part in a cell.", "known_error": "These weren't themselves checked against measurements. In 356 oxide cells both constants were a median 2% above those of a method in VASP, whose static constant erred by about 25% against measured oxides. That one was 1.6 to 1.8 times too high for five of nine films with much La or Zr, and only 0.4 to 0.6 of the four highest measured constants, those of Nb₂O₅, SrTa₂O₆, LaLuO₃ and a bismuth borate.", "electronic_dielectric_constant": 2.74, "static_dielectric_constant": 8.1, "mean_born_charges_e": {"Al": 2.71, "Mg": 2.03, "O": -1.81, "Si": 3.07}}, "run_times": ["r²SCAN+rVV10 relaxation, perturbation theory with a field and Allen–Feldman sums in our DFT code (100 atoms): 342 s on 16 vCPUs (AMD EPYC)."]}